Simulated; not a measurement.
{"guest": "Ni", "face": "CoAl(110)", "about": "Ni in place of Co, from the face inwards. That bears on whether it gathers at the face of a growing film of CoAl, or is buried in it. The face was cut from the crystal with a = 2.84 Å, with Al and Co outermost. It's the face that NiAl and RhAl have lowest in rev-vdW-DF2, and its surface energy is 5% above that of CoAl's own lowest, (210), at the middle of the film's range of chemical potentials. In r²SCAN+rVV10 a thinner clean slab has a lower magnetic state, which isn't used.", "method": "Plane-wave PAW DFT in VASP 6.6.1, with its usual datasets at 450 eV. rev-vdW-DF2 made the structures, from the proposals of the learned potential PET-MAD. RPBE, BEEF-vdW and r²SCAN+rVV10 are single points on those, with all lengths scaled to each one's own lattice. The face is an ideal one, in a small cell with no other defect, and energies are electronic unless they say otherwise. The slab is Al36Co36, 10.1 Å thick with its lowest 24 atoms held, in a cell of 0.68 nm² by 23.5 Å. Its k-mesh is 3×3 for structures and 4×4 shifted for energies, which are extrapolated from a Gaussian smearing of 0.2 eV, and have a dipole correction. The slab's runs have no spin, and each state was tested for a magnet from one start in rev-vdW-DF2. Against rev-vdW-DF2's, lengths are +1.3% in RPBE, +0.7% in BEEF-vdW, -0.7% in r²SCAN+rVV10. The guest is counted from ferromagnetic solid Ni, and the atom that it replaces from ferromagnetic solid Co, which needn't be in equilibrium with this compound.", "search": "One Co atom was replaced in each of 3 of its planes. At each site, PET-MAD relaxed 32 starts up to 1.5 Å off the site, and DFT the lowest one or two that stayed within 2.4 Å of it and left the other atoms on theirs. Any structure in which whole planes of the film had slid was set aside, even if lower, since these values are for the unfaulted film. The guest may be lower between the atoms, on top of the face, or where a neighbour has filled the site, none of which is sought here, and nor is any barrier.", "known_errors": ["Our check against measurements, mostly quoted ones, had only lone atoms in pure metals, with no halogen and only two on a lattice site. It added the interstitials' zero-point energies. For the deepest H's energy against the enthalpy of solution in the bulk, in 14 cases (H), rev-vdW-DF2 was off by a mean 0.11 eV (24% of their mean size), and by 21% in the changes between them, which met our mark. The first figure is 42% in RPBE, 52% in BEEF-vdW and 23% in r²SCAN+rVV10. For the face's state against the deepest, beside the enthalpy of segregation, in 15 cases (C, S, Si and H), rev-vdW-DF2 was off by a mean 0.29 eV (23% of their mean size), and by 56% in the changes between them, which missed our mark. The first figure is 25% in RPBE, 25% in BEEF-vdW and 30% in r²SCAN+rVV10. Those on a lattice site were off by 0.70 eV (50%) and 0.75 eV (79%), against measurements that we had marked beforehand as weak.", "In random samples, the differences between a case's states and tops moved by a mean 0.01 eV (1% of their mean size) and at most 0.10 eV, in 174 cases, with two more k-points each way in rev-vdW-DF2. Lone atoms' formation energies then moved by a mean 0.01 eV (1% of their mean size) and at most 0.14 eV, in 171 cases. The Bader charges' grid wasn't tested.", "Our DFT code, a second code with its own datasets, differed on the energies between states and tops by a mean 0.02 eV (1% of their mean size) and at most 0.14 eV, in 122 cases, and in r²SCAN+rVV10 by a mean 0.02 eV (1% of their mean size) and at most 0.15 eV, in 122 cases. It didn't repeat the formation energies.", "On lattice sites, a larger slab moved those differences in rev-vdW-DF2 by a mean 0.11 eV (13% of their mean size) and at most 0.53 eV, in 18 cases, and the formation energies by a mean 0.09 eV (5% of their mean size) and at most 0.59 eV, in 20 cases.", "Between the atoms, a larger slab moved those differences in rev-vdW-DF2 by a mean 0.08 eV (4% of their mean size) and at most 0.37 eV, in 9 cases, and the formation energies by a mean 0.05 eV (4% of their mean size) and at most 0.20 eV, in 9 cases.", "With three times the starts, on the same potential, 1 of 119 states and 1 of 15 tops were new or over 0.05 eV lower."], "sites": [{"site_under_the_outermost_atoms_Å": 0.2, "the_guest_lies": "in the site", "formation_energy_eV": {"rev-vdW-DF2": -0.54, "RPBE": -0.51, "BEEF-vdW": -0.52, "r²SCAN+rVV10": -0.7, "range": "0.19 eV, 33% of their mean size", "signs": "agree"}, "energy_over_that_at_4.1_Å_eV": {"rev-vdW-DF2": -0.5, "RPBE": -0.46, "BEEF-vdW": -0.49, "r²SCAN+rVV10": -0.58, "range": "0.12 eV, 24% of their mean size", "signs": "agree"}, "in_rev-vdW-DF2": {"move_off_the_site_Å": 0.02, "height_over_the_clean_face's_outermost_atoms_Å": -0.19, "nearest_neighbours_Å": {"Al": [2.41, 2.41, 2.48, 2.48, 2.48, 2.48], "Co": [2.79, 2.79, 2.83, 2.83]}, "bader_charge_e": -1.48, "largest_move_of_a_film_atom_Å": 0.03, "it_and_its_neighbours_Å": "Ni 0.00 0.00 -0.19; Al 0.48 -1.34 -2.12; Al -0.48 1.34 -2.12; Al 1.43 2.02 0.01; Al -1.43 -2.02 0.01; Al 2.38 -0.67 0.01; Al -2.38 0.68 0.01; Co 1.89 0.67 -2.13; Co -1.89 -0.67 -2.13; Co 0.94 -2.67 -0.20; Co -0.94 2.67 -0.20"}}, {"site_under_the_outermost_atoms_Å": 2.1, "the_guest_lies": "in the site", "formation_energy_eV": {"rev-vdW-DF2": -0.23, "RPBE": -0.23, "BEEF-vdW": -0.22, "r²SCAN+rVV10": -0.33, "range": "0.11 eV, 44% of their mean size", "signs": "agree"}, "energy_over_that_at_4.1_Å_eV": {"rev-vdW-DF2": -0.2, "RPBE": -0.18, "BEEF-vdW": -0.19, "r²SCAN+rVV10": -0.21, "range": "0.03 eV, 15% of their mean size", "signs": "agree"}, "in_rev-vdW-DF2": {"move_off_the_site_Å": 0.01, "height_over_the_clean_face's_outermost_atoms_Å": -2.13, "nearest_neighbours_Å": {"Al": [2.46, 2.46, 2.47, 2.47, 2.47, 2.47, 2.61, 2.61], "Co": [2.77, 2.77, 2.83, 2.83, 2.83, 2.83]}, "bader_charge_e": -1.38, "largest_move_of_a_film_atom_Å": 0.06, "it_and_its_neighbours_Å": "Ni 0.00 0.00 -2.13; Al 0.48 -1.35 -4.14; Al -0.48 1.35 -4.14; Al 1.43 2.02 -2.11; Al -1.43 -2.02 -2.11; Al 2.38 -0.67 -2.11; Al -2.38 0.67 -2.11; Al 0.48 -1.35 0.05; Al -0.48 1.35 0.05; Co 1.88 0.66 -0.21; Co -1.88 -0.66 -0.21; Co -0.94 2.66 -2.14; Co 0.94 -2.66 -2.14; Co -1.89 -0.67 -4.13; Co 1.89 0.67 -4.13"}}, {"site_under_the_outermost_atoms_Å": 4.1, "the_guest_lies": "in the site", "formation_energy_eV": {"rev-vdW-DF2": -0.04, "RPBE": -0.05, "BEEF-vdW": -0.03, "r²SCAN+rVV10": -0.12, "range": "0.09 eV, of values near zero", "signs": "too near zero to tell"}, "in_rev-vdW-DF2": {"move_off_the_site_Å": 0.01, "height_over_the_clean_face's_outermost_atoms_Å": -4.13, "nearest_neighbours_Å": {"Al": [2.47, 2.47, 2.47, 2.47, 2.48, 2.48, 2.49, 2.49], "Co": [2.82, 2.82, 2.83, 2.83, 2.83, 2.83]}, "bader_charge_e": -1.58, "largest_move_of_a_film_atom_Å": 0.03, "it_and_its_neighbours_Å": "Ni 0.00 0.00 -4.13; Al -1.43 -2.02 -4.12; Al 1.43 2.02 -4.12; Al 0.48 -1.35 -6.16; Al -0.48 1.35 -6.16; Al 2.38 -0.67 -4.12; Al -2.38 0.67 -4.12; Al -0.48 1.35 -2.10; Al 0.48 -1.35 -2.10; Co 1.89 0.67 -2.14; Co -1.89 -0.67 -2.14; Co -1.89 -0.67 -6.13; Co 1.89 0.67 -6.13; Co -0.94 2.67 -4.14; Co 0.94 -2.67 -4.14"}}], "run_times": ["rev-vdW-DF2 single points on a crystal at several volumes in VASP, 3 runs (1 to 2 atoms): 338 to 432 s each on 16 vCPUs (AMD EPYC).", "RPBE single points on a crystal at several volumes in VASP, 3 runs (1 to 2 atoms): 24 to 76 s each on 16 vCPUs (AMD EPYC).", "BEEF-vdW single points on a crystal at several volumes in VASP, 3 runs (1 to 2 atoms): 380 to 399 s each on 16 vCPUs (AMD EPYC).", "r²SCAN+rVV10 single points on a crystal at several volumes in VASP, 3 runs (1 to 2 atoms): 83 to 214 s each on 16 vCPUs (AMD EPYC).", "a search with the learned potential PET-MAD, 4 runs (72 atoms): 40 to 66 s each on 16 vCPUs (AMD EPYC, Intel Xeon).", "rev-vdW-DF2 relaxation of a slab in VASP, with the learned potential PET-MAD choosing the steps, 5 runs (72 atoms): 554 to 870 s each on 16 vCPUs (AMD EPYC).", "rev-vdW-DF2 single point on a slab in VASP, with Bader's charges by critic2, 4 runs (72 atoms): 479 to 681 s each on 16 vCPUs (AMD EPYC, Intel Xeon).", "RPBE, BEEF-vdW and r²SCAN+rVV10 single points on a slab in VASP, 4 runs (72 atoms): 1,800 to 3,370 s each on 16 vCPUs (AMD EPYC, Intel Xeon).", "rev-vdW-DF2 test for spin in VASP, 4 runs (72 atoms): 1,920 to 9,996 s each on 16 vCPUs (AMD EPYC, Intel Xeon)."]}